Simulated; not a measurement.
{"formula": "Zr5CP3", "space_group": "P6_3/mcm", "property": "relaxed structure and formation energy", "method": {"name": "r²SCAN", "program": "dft", "known_error": "On compounds other than oxides and halides in our tests, it missed measured formation enthalpies by 0.06 eV per atom and volumes by 1.6% on average. Its competing phases and elements may have used any of our builds. Put on one zero, their energies agreed within 0.13 meV per atom in nine of ten, but about one magnetic run in fifty ended in another state."}, "notes": ["A learned potential took the relaxation's first steps, and DFT finished it. No distortion of lower symmetry was looked for, except any that an order of spins or orbitals brings, so the crystal may be unstable against one.", "The hull is built from a list of measured and predicted phases of these elements, in the same method. Most of those were relaxed by a learned potential and then loosely by DFT, which in a few left the potential's cell as it was.", "In our tests the cohesive energies of 22 transition metals missed by 0.4 eV per atom on average, and a compound carries its elements' errors in proportion.", "The states at the Fermi level are averaged over about 0.1 eV.", "A label such as Zr1 counts that element's sites, in the structure's order.", "The formation energy is relative to ω-Zr (lower in r²SCAN than its usual form), graphite and black P (measured enthalpies usually start from red P or else from white P, which lies higher).", "Our list of phases has no other structure of this formula, so none was compared."], "structure": {"cell": {"a": 7.746, "c": 5.66}, "sites": [["Zr", "4d", "1/3", "2/3", 0], ["Zr", "6g", 0.2368, 0, 0.25], ["C", "2b", 0, 0, 0], ["P", "6g", 0.5981, 0, 0.25]], "relaxed_in": "r²SCAN", "before_relaxation": {"source": "a guess, made by putting other elements into another crystal's structure, and relaxing or resizing it with learned potentials", "space_group": "P6_3/mcm", "cell": {"a": 7.713, "c": 5.704}, "sites": [["Zr", "4d", "1/3", "2/3", 0], ["Zr", "6g", 0.237, 0, 0.25], ["C", "2b", 0, 0, 0], ["P", "6g", 0.6012, 0, 0.25]]}}, "values": {"formation_energy_eV_per_atom": -1.265, "energy_above_hull_meV_per_atom": 81, "cohesive_energy_eV_per_atom": 6.4, "band_gap_eV": 0.0, "states_at_fermi_level_per_eV_per_atom": 0.54, "unenhanced_sommerfeld_coefficient_mJ_per_K2_per_mol_of_atoms": 1.27, "density_g_per_cm3": 6.34, "volume_Å3_per_atom": 16.34, "magnetic_order": "none", "dimensions_of_bonding": 3, "is_polar": false, "nearest_neighbours_Å": {"Zr–C": 2.32, "Zr–P": 2.71}, "neighbours": {"Zr1": "6 P at 2.75 Å and 8 Zr (2 at 2.83 and 6 at 3.34 Å)", "Zr2": "2 C at 2.32 Å (75° apart), 5 P (2 at 2.71, 1 at 2.80 and 2 at 3.11 Å) and 10 Zr (2 at 3.18, 4 at 3.34 and 4 at 3.37 Å) [distorted ZrC₂P₅ pentagonal bipyramid]", "C": "6 Zr at 2.32 Å", "P": "9 Zr at 2.71 to 3.11 Å"}, "lowest_mixture_of_other_formulas": [{"formula": "Zr3CP", "space_group": "Cmcm", "share_of_atoms": 0.556, "formation_energy_eV_per_atom": -1.175, "structure_is_from": "Alexandria"}, {"formula": "ZrP", "space_group": "P6_3/mmc", "share_of_atoms": 0.444, "formation_energy_eV_per_atom": -1.557, "structure_is_from": "the Materials Project"}], "energy_above_that_mixture_meV_per_atom": 81}, "notes_on_the_results": {"notes": ["Through its 6 P, Zr1 shares faces with 8 Zr, edges with 3 Zr, and corners with 18 Zr (Zr–P–Zr 126 to 148°). Through its 2 C and 5 P, Zr2 shares faces with 10 Zr, edges with 2 Zr, and corners with 16 Zr.", "The relaxed crystal is itself among the listed phases, one built by analogy with a form of Zr₅CSb₃.", "No lower state came from starting with parallel or opposed spins."]}, "run_times": {"relaxation_and_ground_state": ["The learned potential PET-MAD, first guess at the structure, which DFT may not use (18 atoms): 12 s on 4 vCPUs (AMD EPYC).", "r²SCAN single point, 2 runs (18 atoms): 9 s (175 k-points, light settings) and 13 s (36 k-points, spin-polarised) on 4 vCPUs (AMD EPYC).", "r²SCAN single point, 10 runs (18 atoms): from 7 s to 24 s (both of those: 175 k-points, spin-polarised, light settings) on 16 vCPUs (AMD EPYC), summing to 2.0 min.", "r²SCAN relaxation (18 atoms, 175 k-points, 5 steps): 11 s on 16 vCPUs (AMD EPYC).", "r²SCAN single point with band energies (18 atoms, 175 k-points, bands at 96 k-points): 15 s on 16 vCPUs (AMD EPYC).", "Together these used 41 vCPU-minutes."]}}